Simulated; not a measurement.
{"formula": "PrPt4In", "space_group": "F-43m", "property": "orbital make-up of the electronic states", "method": {"name": "r²SCAN, with Löwdin's projections of the states", "program": "our DFT code", "known_error": "In our tests on 61 crystals, our DFT code and VASP agreed within 0.05 eV on a centre and 1 point on a share nine times in ten, but another choice of orbitals often changes a share by 10 to 60% of itself, and typically moves a centre by 0.1 eV, or by 0.3 for an early metal's d and 0.7 for a metal's p."}, "notes": ["Our DFT code projects the states on free atoms' orbitals, made orthogonal by Löwdin's method, and our own script averages over energy, so counts and shares are approximate.", "A shell's centre is the mean energy of the middle 80% of its filled states, over all its element's atoms, and its marks are the means around their 10% and 90% points. Its count includes its share of the bonds, so a formally empty shell has one too.", "Energies are from the Fermi level, and states are counted down to −12 eV, or −17 for Pr 5d, In 5s and In 5p. A shell may have gaps between its marks, so its centre is a mean and needn't be a level. Weight in a distant band can pull a mark far out, and the centre too.", "Densities of states are of both spins, and are converged to about 5%, except beside narrow peaks and in dips. Those at the Fermi level are averaged over about 0.1 eV, so beside a steep edge they take in its tail.", "The rest of the states lies in shells that aren't named, such as most elements' outer s, or in no orbital, as between the atoms. Most metals' empty p shells aren't projected on, so their neighbours' counts and shares take in part of that weight.", "The d shell of Pr is wide enough to take in part of the neighbours' states, so its weight in the filled states and at the Fermi level can be too high.", "These states are calculated without spin–orbit coupling, which would split In 5p and Pt 5d.", "The remaining notes are on the crystal's structure and ground state.", "Pr is calculated as trivalent, with its 4f electrons held in the core, so their moment and levels are left out. Its PAW file is pslibrary's, regenerated with an added f projector that was set by agreement with VASP.", "The ground state's values with spin–orbit coupling are our DFT code's without it, plus the changes that VASP finds in r²SCAN, since our DFT code can't add it with our PAW files that hold 4f electrons in the core."], "values": {"filled_shells": {"Pr 5d": {"electrons_per_atom": 2.3, "centre_eV": -3.57, "lower_mark_eV": -6.5, "upper_mark_eV": -1.1}, "Pt 5d": {"electrons_per_atom": 9.0, "centre_eV": -3.43, "lower_mark_eV": -5.7, "upper_mark_eV": -1.3}, "In 5s": {"electrons_per_atom": 1.3, "centre_eV": -5.49, "lower_mark_eV": -7.9, "upper_mark_eV": -1.0}, "In 5p": {"electrons_per_atom": 1.8, "centre_eV": -4.1, "lower_mark_eV": -6.5, "upper_mark_eV": -1.0}}, "states_at_the_fermi_level_per_eV_per_atom": 0.53, "mean_states_per_eV_per_atom_in_ranges_from_the_fermi_level": {"−1.5 to 0 eV": 0.64, "−0.3 to 0 eV": 0.41, "0 to 0.3 eV": 0.46, "0 to 1.5 eV": 0.45}, "shares_at_the_fermi_level_percent": {"Pt 5d": 53, "In 5p": 18, "Pr 5d": 10, "In 5s": 1, "the rest": 17}, "states_at_the_fermi_level_per_eV_per_atom_of_its_element": {"Pr 5d": 0.33, "Pt 5d": 0.42, "In 5s": 0.043, "In 5p": 0.58}}, "structure": {"cell": {"a": 7.674}, "sites": [["Pr", "4a", 0, 0, 0], ["Pt", "16e", 0.6243, 0.6243, 0.6243], ["In", "4c", 0.25, 0.25, 0.25]], "relaxed_in": "r²SCAN", "starting_structure": "a calculated one from the Materials Project"}, "ground_state": {"method": "r²SCAN", "program": "our DFT code", "energy_above_hull_meV_per_atom": 0, "magnetic_order_without_4f_moments": "none"}, "notes_on_the_results": {"notes": ["Within 1.5 eV of the Fermi level the density of states, per eV and atom and averaged over about 0.1 eV, is highest (1.40) at the lower end of that range. Within 1.5 eV of the Fermi level it is lowest (0.25) at the upper end of that range."]}, "run_times": {"this_property": ["Our DFT code, r²SCAN single point with density of states (6 atoms, 8×8×8 k-mesh, 15×15×15 k-mesh for the density of states): 32 s on 4 vCPUs (AMD EPYC)."]}}